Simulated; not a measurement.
{"formula": "C20H18OS", "space_group": "P2_1", "property": "refractive index and optical absorption", "method": {"name": "r²SCAN+rVV10 by independent particles, moved to HSE06's gap, without excitons, local fields, phonons or spin–orbit coupling", "program": "dft", "known_error": "In our tests on three crystals of molecules or rare-gas atoms the refractive index was 6 to 9% too high, partly because their relaxed cells are denser than the measured ones."}, "notes": ["Local fields, which are strong in a molecule or a molecular ion, would lower the index most along its bonds, and can halve the birefringence, though they hardly changed a carbonate's.", "The onsets rest on HSE06's gap, which is too narrow in such crystals, and leave out excitons, which lower a real edge and so take back much of that error, or reverse it. In our two tests, that gap lay 0.3 and 0.4 eV above the measured edge of absorption.", "Coordinates of k are in the reciprocal axes of the conventional cell.", "The remaining notes are on the crystal's structure and ground state.", "In a crystal of molecules, the gap in r²SCAN+rVV10 was typically 35 to 45% narrower than by G₀W₀ in our tests."], "structure": {"cell": {"a": 9.086, "b": 9.273, "c": 9.687, "beta": 116.32}, "sites": [["C", "2a", 0.0305, 0, 0.0957], ["C", "2a", 0.0368, 0.6233, 0.7119], ["C", "2a", 0.0616, 0.5981, 0.8684], ["C", "2a", 0.0674, 0.6962, 0.498], ["C", "2a", 0.1119, 0.1533, 0.5635], ["C", "2a", 0.132, 0.1077, 0.4195], ["C", "2a", 0.1498, 0.6703, 0.665], ["C", "2a", 0.1639, 0.6332, 0.1328], ["C", "2a", 0.1744, 0.6738, 1.0023], ["C", "2a", 0.2116, 0.3556, 0.4776], ["C", "2a", 0.2297, 0.283, 0.6269], ["C", "2a", 0.2567, 0.2194, 0.4143], ["C", "2a", 0.3263, 0.6918, 0.759], ["C", "2a", 0.3368, 0.2366, 0.0585], ["C", "2a", 0.4071, 0.2267, 0.6926], ["C", "2a", 0.4028, 0.8172, 0.743], ["C", "2a", 0.4111, 0.11, 0.0441], ["C", "2a", 0.4221, 0.5882, 0.8665], ["C", "2a", 0.4255, 0.1821, 0.546], ["C", "2a", 0.4308, 0.34, 0.1652], ["H", "2a", 0.0876, 0.3948, 0.4054], ["H", "2a", 0.1214, 0.9261, 0.173], ["H", "2a", 0.1394, 0.0694, 0.651], ["H", "2a", 0.1766, -0.0026, 0.4239], ["H", "2a", 0.2018, 0.3486, 0.7057], ["H", "2a", 0.2293, 0.6738, 0.2487], ["H", "2a", 0.2064, 0.2541, 0.9881], ["H", "2a", 0.258, 0.7558, 1.0001], ["H", "2a", 0.2554, 0.2282, 0.3017], ["H", "2a", 0.2985, 0.4441, 0.4984], ["H", "2a", 0.3306, 0.8973, 0.6588], ["H", "2a", 0.3392, 0.0282, 0.9617], ["H", "2a", 0.3741, 0.4388, 0.1774], ["H", "2a", 0.3653, 0.4904, 0.8811], ["H", "2a", 0.4296, 0.1382, 0.7737], ["H", "2a", 0.4553, 0.0678, 0.5454], ["H", "2a", 0.4925, 0.3135, 0.7545], ["H", "2a", 0.4782, 0.7439, 0.4659], ["O", "2a", 0.1299, 0.7459, 0.4193], ["S", "2a", 0.0211, 0.4991, 0.096]], "relaxed_in": "r²SCAN+rVV10", "starting_structure": "a measured one from the Crystallography Open Database"}, "values": {"refractive_index_at_long_wavelengths": 1.84, "electronic_permittivity": 3.39, "refractive_index_at_589_nm": 1.92, "refractive_index_at_589_nm_by_polarisation": {"along b": 1.8, "at 52° from a": 1.89, "at 26° from c": 2.04}, "birefringence_at_long_wavelengths": 0.172, "birefringence_at_589_nm": 0.244, "abbe_number": 13, "onset_of_direct_absorption_at_1_per_μm_eV": 3.56, "onset_above_band_gap_eV": 0.05, "onset_of_direct_absorption_at_10_per_μm_eV": 3.61, "direct_absorption_at_589_nm_per_μm": 0, "efficiency_of_an_ideal_solar_cell_0.5_μm_thick_by_direct_absorption_percent": 1.0}, "ground_state": {"method": "r²SCAN+rVV10", "program": "dft", "energy_above_hull_meV_per_atom": 160, "magnetic_order": "none"}, "notes_on_the_results": {"notes": ["Every transition is moved up by 0.71 eV, which makes the least direct gap 3.56 eV, as in HSE06. The band gap in HSE06 is 3.51 eV, and without phonons nothing is absorbed between the two.", "The transition across r²SCAN+rVV10's least direct gap, at a point near k = (0.29, 0.01, −0.49), is weak: its Kane energy 2|p|²/m is 0.37 eV, as a mean over polarisations. The first transition at that point whose mean Kane energy is 1 eV or more lies 0.12 eV higher. But absorption is strong just above that gap, so the transition across the least direct gap doesn't describe the edge.", "Some polarisation reaches 1 per μm at 3.56 eV, and at 3.69 eV all of them do, a spread of 0.12 eV. The first polarisation lies along b and the last at 56° from a, 90° apart.", "Up to 11 eV, the mean ε₂, smoothed by 0.1 eV, has peaks of 5.6 at 3.8 eV, 3.0 at 5.0 eV, 2.9 at 5.8 eV and 1.1 at 8.1 eV."]}, "run_times": {"this_property": ["HSE06 single point with band energies (80 atoms, 20 k-points, bands at 7 k-points): 2.0 min on 32 vCPUs (Intel Xeon).", "r²SCAN+rVV10 single point with independent-particle optics (80 atoms, 3×3×3 k-mesh, 294 bands, k·p interpolation between the k-points): 2.0 min on 16 vCPUs (Intel Xeon).", "r²SCAN+rVV10 single point with independent-particle optics (80 atoms, 3×3×3 k-mesh, 1 k-point for the optics, 109 empty bands): 38 s on 16 vCPUs (AMD EPYC).", "Together these used 1.8 vCPU-hours."]}}